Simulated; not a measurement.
{"formula": "Fe2Ni3Ir2", "space_group": "C2/m", "property": "magnetocrystalline anisotropy and orbital moments", "method": {"name": "r²SCAN with spin–orbit coupling, in the projected form, by second variation, summed by tetrahedra", "program": "dft", "known_error": "On 20 ferromagnetic metals in our tests, given their measured structures and orders, it had the measured easy direction for 16 and the anisotropy constant within a factor of two for 10, but another order can reverse its sign. r²SCAN has no unique form for spins that can tilt. On 60 random magnets with small cells, in the DFT code but with smearing, older PAW data and coarser k-meshes, the spin–orbit part in its multicollinear form, which we trust less, differed from the projected form's by a median of 21%, and had the other sign for 6. In the projected form, second variation came within 10% of self-consistent runs for 56 of the 58 of those that had both."}, "notes": ["The anisotropy field is 2K/M, the magnetic hardness is √(K/μ₀M²), and the bound on the energy product is for a coercivity as large as that field.", "With so heavy an element, second variation can be a third off a self-consistent result.", "The anisotropy is for 0 K, and includes the dipolar energy. We haven't tested the orbital moments against measurements.", "An element's sites are numbered as they come in the structure.", "The remaining notes are on the crystal's structure and ground state.", "r²SCAN puts the magnetic metals Cr, Fe and Co too low in energy beside many of their compounds, so one that has been made can seem unstable, most of all where that element is among its competing phases.", "r²SCAN can give a metal moments that are too large, or that the real one lacks, and can choose the wrong order."], "structure": {"cell": {"a": 8.29, "b": 3.606, "c": 5.762, "beta": 98.18}, "sites": [["Fe", "4i", 0.4266, 0, 0.2717], ["Ni", "2a", 0, 0, 0], ["Ni", "4i", 0.2888, 0, 0.8674], ["Ir", "4i", 0.1408, 0, 0.4224]], "relaxed_in": "r²SCAN", "starting_structure": "a calculated one from the Alexandria database"}, "values": {"anisotropy_constant_MJ_per_m3": 2.73, "anisotropy_energy_meV_per_magnetic_atom": 0.29, "easy_axis": "[0.19 0 1]", "hard_axis": "[1 0 −0.20]", "direction_is_clear_of_the_k_point_error": true, "anisotropy_field_T": 5.8, "magnetic_hardness_parameter": 1.56, "bound_on_the_energy_product_kJ_per_m3": 280, "spin_magnetisation_T": 1.19, "orbital_moments_μB": {"spins along [0.19 0 1]": {"Fe": 0.088, "Ni1": 0.055, "Ni2": 0.049, "Ir": -0.015}, "spins along b": {"Fe": 0.082, "Ni1": 0.05, "Ni2": 0.04, "Ir": 0.017}}}, "ground_state": {"method": "r²SCAN", "program": "dft", "energy_above_hull_meV_per_atom": 81, "magnetic_order": "ferromagnetic"}, "notes_on_the_results": {"notes": ["Spin–orbit coupling is added to the collinear state by second variation. In r²SCAN the spin moments within atomic spheres are Fe 3.07, Ni1 0.89, Ni2 0.79, Ir 0.24 μB. The magnetic atoms are taken to be those of Fe, Ni1 and Ni2.", "The easiest direction is [0.19 0 1]. Spins along b cost 0.291 meV per magnetic atom more, and along [1 0 −0.20], the hardest, 1.157. The barrier between the first two is K = 2.73 MJ/m³, to within about 0.18 from the k-points and how they are summed.", "In meV per magnetic atom, the energy along b less that along [0.19 0 1] is made of +0.284 from spin–orbit coupling in second variation with smearing, +0.001 from removing the smearing and +0.006 from the dipolar fields between the atoms (without a sample's shape). Half the change in each element's spin–orbit energy is Fe +0.105, Ni −0.190, Ir +0.277. That splits what two elements cause together equally between them, and would add up to the first part if second order were exact.", "Orbital moments are means over a site's atoms, projected on orthogonalised (Löwdin) atomic orbitals, in second variation, and positive where parallel to the atom's spin.", "The dipolar part is summed over the spin density of the run without spin–orbit coupling. It leaves out each atom's field on itself, taking an atom to be all the points that lie nearest to it. With touching spheres as the atoms, it would be +0.005 meV per magnetic atom, in place of +0.006.", "In its projected form, r²SCAN sees the spin density only along the direction that is being tested, so a tilt of the spins away from that direction has no exchange field.", "The finest k-mesh has 12,960 points. The directions' energies are summed on it by tetrahedra, which have no smearing but converge more slowly with the k-mesh. The density, the spin and orbital moments and the elements' shares have a Gaussian smearing of 0.1 eV. The PAW data and the cutoff, of 627 eV, are the defaults of the DFT code."]}, "run_times": {"this_property": ["r²SCAN single point (7 atoms, 480 k-points, spin-polarised): 70 s on 4 vCPUs (Intel Xeon).", "NumPy and SciPy, dipolar sum over the spin density: 6 s on 4 vCPUs (Intel Xeon).", "r²SCAN single point with force-theorem magnetic anisotropy, continued from the converged state, 2 runs (7 atoms, 480 k-points, spin-polarised): 13 min (3,840-point k-mesh for the non-self-consistent bands) and 36 min (12,960-point k-mesh for the non-self-consistent bands) on 4 vCPUs (Intel Xeon).", "Together these used 3.4 vCPU-hours."]}}